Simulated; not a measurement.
{"formula": "Pd5BiTe", "space_group": "P4/mmm", "property": "Bader charges", "method": {"name": "r²SCAN, with Bader's analysis of the density", "program": "our DFT code", "known_error": "In our tests on over 100 crystals, our DFT code's and VASP's mean charges of an element differed by 0.01 e in the median, and by about 0.3 e at most, in perchlorates, where our DFT code's match a calculation with all the electrons."}, "notes": ["A Bader charge is not an oxidation state: in a salt it's usually smaller, and in an alloy it also counts how the atoms share the space.", "Our own script averages the atoms' charges, and gives any maximum of the density on a bond between two like atoms of a non-metal or metalloid to those atoms.", "Electrons between the atoms, as in an electride, count as an atom's unless the density has a maximum there.", "The values leave out spin–orbit coupling."], "values": {"mean_charges_e": {"Pd": -0.18, "Bi": 0.58, "Te": 0.3}, "mean_basin_volumes_Å3": {"Pd": 17.9, "Bi": 19.8, "Te": 19.9}}, "structure": {"cell": {"a": 4.287, "c": 7.022}, "sites": [["Pd", "1a", 0, 0, 0], ["Pd", "4i", 0, 0.5, 0.2747], ["Bi", "1c", 0.5, 0.5, 0], ["Te", "1b", 0, 0, 0.5]], "relaxed_in": "r²SCAN", "starting_structure": "a calculated one from the Alexandria database"}, "ground_state": {"method": "r²SCAN", "program": "our DFT code", "energy_above_hull_meV_per_atom": 41, "magnetic_order": "none"}, "run_times": {"this_property": ["Our DFT code, r²SCAN single point with Bader charges (7 atoms, 640 k-points): 20 s on 4 vCPUs (AMD EPYC)."]}}